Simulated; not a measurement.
{"formula": "InO(OH)", "space_group": "Pmn2_1", "property": "infrared spectrum", "method": {"name": "r²SCAN, from the harmonic vibrations at Γ and the Born charges", "program": "dft", "known_error": "In our tests of r²SCAN on 200 measured infrared and Raman lines of 41 crystals, half of the frequencies were within 1.6% and nine in ten within 7%, soft ones worst, but no intensity was compared with a measurement."}, "notes": ["By symmetry, the optical modes are 4A2, seen in Raman spectra alone; and 7A1 + 3B1 + 7B2, seen in both Raman and infrared spectra.", "Only a few kinds of bond are examined in naming a mode's motion, so it may also stretch others.", "The lines are at their harmonic, transverse frequencies. Stability away from Γ wasn't calculated. Intensities are areas, averaged over directions and for a mole of the formula as it's written. A relative one has the largest as 100, and is null where symmetry forbids the line. Brackets give the direction of the field that is absorbed. Only the main shares of the kinetic energy are given.", "The remaining notes are on the crystal's structure and ground state.", "The gap in r²SCAN is typically 20 to 30% too narrow, by our tests."], "caution": "Some of these results are doubtful; see the notes after them.", "structure": {"cell": {"a": 3.294, "b": 4.604, "c": 5.294}, "sites": [["In", "2a", 0, 0.2261, 0], ["O", "2a", 0, 0.0217, 0.3614], ["O", "2a", 0, 0.4842, 0.6377], ["H", "2a", 0, 0.3065, 0.5227]], "relaxed_in": "r²SCAN", "starting_structure": "a measured one from the Crystallography Open Database"}, "values": {"infrared_active_lines": 17, "strongest_line_cm-1": 2665, "its_intensity_km_per_mol": 2468, "total_intensity_km_per_mol": 5266, "highest_polar_longitudinal_frequency_cm-1": 2818, "lines": [{"frequency_cm-1": 106, "symmetry": "A2", "relative_intensity": null, "raman_active": true, "kinetic_energy": "In 90%"}, {"frequency_cm-1": 153, "symmetry": "A1 (∥ c)", "relative_intensity": 0, "raman_active": true, "kinetic_energy": "In 85%"}, {"frequency_cm-1": 187, "symmetry": "B2 (∥ b)", "relative_intensity": 0, "raman_active": true, "kinetic_energy": "In 88%"}, {"frequency_cm-1": 270, "symmetry": "B2 (∥ b)", "relative_intensity": 13, "raman_active": true, "kinetic_energy": "O 73%, In 27%"}, {"frequency_cm-1": 276, "symmetry": "A1 (∥ c)", "relative_intensity": 11, "raman_active": true, "kinetic_energy": "O 80%, In 20%"}, {"frequency_cm-1": 283, "symmetry": "B1 (∥ a)", "relative_intensity": 6, "raman_active": true, "kinetic_energy": "O 87%", "motion": "shifts OH groups"}, {"frequency_cm-1": 298, "symmetry": "A2", "relative_intensity": null, "raman_active": true, "kinetic_energy": "O 96%", "motion": "shifts OH groups"}, {"frequency_cm-1": 335, "symmetry": "A1 (∥ c)", "relative_intensity": 0, "raman_active": true, "kinetic_energy": "O 92%", "motion": "shifts OH groups"}, {"frequency_cm-1": 403, "symmetry": "B1 (∥ a)", "relative_intensity": 13, "raman_active": true, "kinetic_energy": "O 87%", "motion": "stretches In–O"}, {"frequency_cm-1": 421, "symmetry": "B2 (∥ b)", "relative_intensity": 6, "raman_active": true, "kinetic_energy": "O 93%", "motion": "shifts OH groups"}, {"frequency_cm-1": 427, "symmetry": "A1 (∥ c)", "relative_intensity": 2, "raman_active": true, "kinetic_energy": "O 90%", "motion": "shifts OH groups"}, {"frequency_cm-1": 445, "symmetry": "A2", "relative_intensity": null, "raman_active": true, "kinetic_energy": "O 90%", "motion": "stretches In–O"}, {"frequency_cm-1": 482, "symmetry": "B2 (∥ b)", "relative_intensity": 0, "raman_active": true, "kinetic_energy": "O 92%", "motion": "shifts OH groups"}, {"frequency_cm-1": 489, "symmetry": "A1 (∥ c)", "relative_intensity": 7, "raman_active": true, "kinetic_energy": "O 94%", "motion": "stretches In–O"}, {"frequency_cm-1": 611, "symmetry": "B2 (∥ b)", "relative_intensity": 2, "raman_active": true, "kinetic_energy": "O 99%", "motion": "stretches In–O"}, {"frequency_cm-1": 1110, "symmetry": "A2", "relative_intensity": null, "raman_active": true, "kinetic_energy": "H 96%", "motion": "turns OH groups"}, {"frequency_cm-1": 1135, "symmetry": "B1 (∥ a)", "relative_intensity": 4, "raman_active": true, "kinetic_energy": "H 96%", "motion": "turns OH groups"}, {"frequency_cm-1": 1258, "symmetry": "B2 (∥ b)", "relative_intensity": 5, "raman_active": true, "kinetic_energy": "H 96%", "motion": "turns OH groups"}, {"frequency_cm-1": 1292, "symmetry": "A1 (∥ c)", "relative_intensity": 2, "raman_active": true, "kinetic_energy": "H 97%", "motion": "turns OH groups"}, {"frequency_cm-1": 2648, "symmetry": "A1 (∥ c)", "relative_intensity": 40, "raman_active": true, "kinetic_energy": "H 93%", "motion": "stretches O–H"}, {"frequency_cm-1": 2665, "symmetry": "B2 (∥ b)", "relative_intensity": 100, "raman_active": true, "kinetic_energy": "H 93%", "motion": "stretches O–H"}]}, "ground_state": {"method": "r²SCAN", "program": "dft", "energy_above_hull_meV_per_atom": 0, "magnetic_order": "none"}, "notes_on_the_results": {"notes": ["The Born charges, as means over directions and each element's atoms, are 3.33 for In, −2.05 for O and 0.77 for H. A line's dipole needn't follow from the mean Born charges, since their principal values run from −2.36 to −1.62 for O and from 0.21 to 1.85 for H.", "A proton lies in a short hydrogen bond, which harmonic vibrations describe poorly."]}, "run_times": {"this_property": ["r²SCAN DFPT Γ-point phonons, permittivity and Born charges with their ground state (8 atoms, 200 k-points, further k-points of its own for the field's response): 20 s on 16 vCPUs (AMD EPYC)."]}}